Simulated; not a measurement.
{"formula": "CsNaGa2Cl8", "space_group": "R-3", "property": "Bader charges", "method": {"name": "r²SCAN+rVV10, with Bader's analysis of the density", "program": "our DFT code", "known_error": "In our tests on over 100 crystals, our DFT code's and VASP's mean charges of an element differed by 0.01 e in the median, and by about 0.3 e at most, in perchlorates, where our DFT code's match a calculation with all the electrons."}, "notes": ["A Bader charge is not an oxidation state: in a salt it's usually smaller, and in an alloy it also counts how the atoms share the space.", "Our own script averages the atoms' charges, and gives any maximum of the density on a bond between two like atoms of a non-metal or metalloid to those atoms.", "The remaining notes are on the crystal's structure and ground state.", "The gap of a halide in r²SCAN+rVV10 is typically 25 to 35% too narrow, by our tests."], "values": {"mean_charges_e": {"Cs": 0.89, "Na": 0.89, "Ga": 1.65, "Cl": -0.64}, "mean_basin_volumes_Å3": {"Cs": 36.8, "Na": 9.3, "Ga": 10.9, "Cl": 32.7}}, "structure": {"cell": {"a": 6.439, "c": 27.557}, "sites": [["Cs", "3a", 0, 0, 0], ["Na", "3b", 0, 0, 0.5], ["Ga", "6c", 0, 0, 0.25], ["Cl", "6c", 0, 0, 0.3293], ["Cl", "18f", 0.0015, 0.3541, 0.4413]], "relaxed_in": "r²SCAN+rVV10", "starting_structure": "a calculated one from the Alexandria database"}, "ground_state": {"method": "r²SCAN+rVV10", "program": "our DFT code", "energy_above_hull_meV_per_atom": 0, "magnetic_order": "none"}, "run_times": {"this_property": ["Our DFT code, r²SCAN+rVV10 single point with Bader charges (12 atoms, 196 k-points): 9 s on 16 vCPUs (AMD EPYC)."]}}